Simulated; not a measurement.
{"formula": "Rb2USb3O12", "space_group": "R-3m", "property": "magnetic ground state among collinear orders", "method": {"name": "r²SCAN", "program": "dft", "known_error": "On oxides and halides that come out as metals without a U in our tests, it told rightly whether a magnet has a net moment or is an antiferromagnet in 25 of 44, and gave moments to 32 of 38 that have no magnetic order. Its competing phases and elements may have used any of our builds. Put on one zero, their energies agreed within 0.13 meV per atom in nine of ten, but about one magnetic run in fifty ended in another state."}, "notes": ["The moments are spins alone, and a site's is that within a sphere whose radius is about 0.4 of its atom's shortest bond.", "A label such as O1 counts that element's sites, in the structure's order.", "The values with spin–orbit coupling rest on a further run, with no atom moved and the spins started along c. All the others leave it out.", "Without a U, r²SCAN can turn an insulating oxide or halide with moments into a metal.", "r²SCAN can give a metal moments that are too large, or that the real one lacks, and can choose the wrong order."], "caution": "Some of these results are doubtful; see the notes after them.", "values": {"magnetic_order": "ferromagnetic", "kind_of_order_is_decided_in_this_method": false, "net_moment_μB_per_formula_unit": 1.0, "magnetisation_T": 0.04, "site_moments_μB": {"O1": 0.07, "O2": 0.09}, "spin_polarisation_at_fermi_level_percent": -91, "whole_band_gap_of_the_insulating_spin_eV": 2.3, "with_spin_orbit": {"net_spin_moment_μB_per_formula_unit": 0.69}, "without_it_on_the_same_k_points": {"net_spin_moment_μB_per_formula_unit": 1.0}, "list_of_orders": [{"order": "parallel spins", "energy_meV_per_magnetic_atom": 0}, {"order": "no moments", "energy_meV_per_magnetic_atom": 2.7}]}, "structure": {"cell": {"a": 7.288, "c": 18.981}, "sites": [["Rb", "6c", 0, 0, 0.3904], ["U", "3a", 0, 0, 0], ["Sb", "9d", 0.5, 0, 0.5], ["O", "18h", 0.1312, 0.8688, 0.9357], ["O", "18h", 0.1322, 0.8678, 0.1869]], "relaxed_in": "r²SCAN", "starting_structure": "a calculated one from the Alexandria database"}, "ground_state": {"method": "r²SCAN", "program": "dft", "energy_above_hull_meV_per_atom": 50}, "notes_on_the_results": {"notes": ["By their coarse meshes of k-points, the list's energies can be several meV off.", "The polarisation is averaged over about 0.1 eV, and is negative since it favours the minority spin.", "The magnetic order is undecided, since the lowest states are too close to rank with confidence. One of them has no moments, and the values are for another.", "No state is clearly lower than this one, of those found from five collinear starts. The list's distances and energies, per O, are from rougher runs with fewer k-points, on the structure relaxed from parallel spins. With the two compared states relaxed and with the full k-points, the best other state lies 2.5 meV per O higher. One rougher run, whose opposed spins are slight within the atomic spheres, ended 1.9 meV per O above parallel spins, and isn't counted among the other states.", "The ground state's Fermi level lies about 0.2 eV below a gap of about 2.0 eV, with 1 hole between them for every 18 atoms. It is a half-metal, with its gap in the majority spin. The polarisation's average reaches an edge of that gap, so the polarisation isn't a half-metal's 100% in the other spin, and the crystal may only be near one.", "Spin–orbit coupling takes the ground state's density of states at the Fermi level from 0.36 to 0.44 per eV per atom."]}}